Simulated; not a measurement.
{"formula": "C12H6O4·2H2O", "space_group": "P-1", "property": "effective masses", "method": {"name": "r²SCAN+rVV10 without spin–orbit coupling or phonons, as the bare bands' conductivity masses, averaged over each edge's carriers at 300 K", "program": "The DFT code and BoltzTraP2 26.3.1"}, "notes": ["A carrier's mass is the harmonic mean over directions.", "The distance to the next band is the least at one k-point, among the states within 0.1 eV of the edge.", "A density-of-states mass gives the effective density of states at 300 K, and can lie under the conductivity mass where a band isn't parabolic.", "Values are capped at 50 mₑ. A heavier mass is only rough, and the interpolation's noise can make it far too light.", "Coordinates of k are in the reciprocal axes of the conventional cell.", "The remaining notes are on the crystal's structure and ground state.", "In a crystal of molecules, the gap in r²SCAN+rVV10 was typically 35 to 45% narrower than by G₀W₀ in our tests."], "structure": {"cell": {"a": 3.609, "b": 6.086, "c": 12.569, "alpha": 100.31, "beta": 87.88, "gamma": 96.18}, "sites": [["C", "2i", 0.0366, 0.4553, 0.1042], ["C", "2i", 0.1161, 0.7119, 0.9758], ["C", "2i", 0.153, 0.6696, 0.0809], ["C", "2i", 0.2993, 0.8409, 0.1642], ["C", "2i", 0.4363, 0.842, 0.677], ["C", "2i", 0.4171, 0.9873, 0.237], ["H", "2i", -0.022, 0.2804, 0.5143], ["H", "2i", 0.0698, 0.4239, 0.185], ["H", "2i", 0.1958, 0.1701, 0.5916], ["H", "2i", 0.2098, 0.8761, 0.9571], ["H", "2i", 0.3481, 0.5152, 0.6331], ["O", "2i", 0.117, 0.3135, 0.5812], ["O", "2i", 0.2674, 0.8879, 0.6014], ["O", "2i", 0.496, 0.6397, 0.6874]], "relaxed_in": "r²SCAN+rVV10", "starting_structure": "a measured one from the Crystallography Open Database"}, "values": {"electron_mass_mₑ": 5.2, "electron_masses_by_direction_mₑ": {"at 3° from a": 3.8, "at 30° from the normal to the ac plane": 5.0, "at 9° from [01−1]": 9.1}, "electron_density_of_states_mass_mₑ": 3.9, "effective_density_of_conduction_states_at_300_K_per_cm3": 2e+20, "conduction_bottom_at": "zone-boundary point k = (0.5, −0.5, 0.5)", "distance_to_the_next_conduction_band_eV": 1.29, "hole_mass_mₑ": 18, "hole_masses_by_direction_mₑ": {"at 12° from the normal to the bc plane": 7.8, "at 21° from [1−1−1]": 27, "at 18° from [01−1]": "over 50"}, "hole_density_of_states_mass_mₑ": 16, "effective_density_of_valence_states_at_300_K_per_cm3": 1.6e+21, "valence_top_at": "near k = (0.14, −0.38, 0.38)", "distance_to_the_next_valence_band_eV": 0.11}, "ground_state": {"method": "r²SCAN+rVV10", "program": "dft", "energy_above_hull_meV_per_atom": 294, "magnetic_order": "none"}, "notes_on_the_results": {"notes": ["Holes, whose edge lies at a point near k = (0.14, −0.38, 0.38): 7.84 mₑ at 12° from the normal to the bc plane, 26.7 at 21° from [1−1−1] and 230 at 18° from [01−1], with a harmonic mean of 17.7. Their density-of-states mass, with all bands and valleys, is 15.6 mₑ. At the edge's own wavevector, the next band lies 0.42 eV lower. Among the states within 0.1 eV of the edge, that vertical distance falls to about 0.11 eV.", "The remaining notes are on the crystal's structure and ground state.", "Its volume ends 11% smaller than in the measured structure from which it began. The calculation leaves out thermal and zero-point expansion."], "on_the_method": {"known_error": "We have no test on crystals of molecules or on bands as narrow as its electrons' and holes', whose masses depend strongly on the functional, and whose real carriers often hop as small polarons."}}, "run_times": {"this_property": ["r²SCAN+rVV10 single point with band energies, 5 runs (28 atoms, 36 k-points): from 5 s (bands at 1 k-point) to 13 s (bands at 320 k-points) on 16 vCPUs (AMD EPYC), summing to 50 s.", "BoltzTraP2, band interpolation and Boltzmann transport (28 atoms, 3 bands, 373 irreducible k-points): 4 s on 4 vCPUs (AMD EPYC).", "Together these used 14 vCPU-minutes."]}}